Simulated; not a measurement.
{"material": "amorphous SiO₂/largely crystalline HfO₂ with an oxide layer of 50% Dy and 50% Sm", "family": "dipole layers between amorphous silica and largely crystalline hafnia", "design": {"dopant": "Dy", "codopant": "Sm", "share": 50}, "added_cations_1e14_per_cm2": {"Dy": 3.63, "Sm": 3.63}, "method": "Learned potentials made this structure. NEP89 quenched the two films, and PET-MAD relaxed them, and then, with every mass set to 25 u, melted the middle of the stack at 5000 K, held it at 3200 K for 4.5 ps, cooled it to 1400 K in 9 ps and then to 100 K, and relaxed it. r²SCAN in our DFT code at 500 eV (PAW, Γ point, dipole correction) then relaxed it for up to 12 steps, towards 0.12 eV/Å. Atoms tagged 0 stayed where the potentials put them, and those tagged 2 moved as one body. The undoped stacks' and crystalline oxides' values were calculated beforehand in our DFT code, with the same PAW files. A threshold shift is the vacuum step of a blank, which is the same stack with a layer of HfO₂, less this stack's. The learned potential is poor for open 4f shells, so it melted Y in place of Dy, and only the DFT relaxation tells the two apart. There Dy is trivalent, with its 4f electrons held in the core, so their levels are left out of the gap. The learned potential is poor for open 4f shells, so it melted Y in place of Sm, and only the DFT relaxation tells the two apart. There Sm is trivalent, with its 4f electrons held in the core, so their levels are left out of the gap.", "check_against_measurements": "This method missed its check: for six elements, differences between mean shifts were 0.32 V off, where 0.25 was allowed and predicting no change gives 0.44. That supports a large change's direction, and not its size. The other quantities are unchecked. Measured with Dy alone, in other stacks: about −0.25 V from a 1 nm cap, of which an unknown share reached the interface (Van Elshocht et al., Journal of Vacuum Science and Technology B 27, 209, 2009). No measured shift was compared for Sm.", "limits": "There is no silicon channel, gate metal or fixed charge, and the layer was put at the interface by hand. The potentials have no explicit long-range electrostatics. PET-MAD's energies favour large dipoles more than r²SCAN's do, so it probably exaggerates differences between layers. The slab's free faces can set its gap. The melt's height is fixed by an assumed volume for each oxide, which the added thickness mostly repeats.", "note": "This is one small glass. Its step scatters from glass to glass by 0.6 to 1.2 V, depending on the layer, so only the mean of many is a prediction. A state's shares are as our DFT code divides it among the atoms, and another division would give other shares.", "caution": "Some of these results are doubtful; see the notes after them.", "zero_of_the_shifts": "The blank only adds HfO₂ to HfO₂, which should shift nothing, yet its vacuum step lies 0.26 ± 0.05 V from that of the stack with no layer, for an unknown cause. So the zero of these shifts is unsure by about that much, and those from the blank were mostly more negative than the measured ones.", "threshold_shift_of_all_cells_V": {"mean": -0.524, "standard_error": 0.077, "cells": 128, "mean_from_the_stack_with_no_layer": -0.259}, "r2SCAN": {"vacuum_step_hafnia_less_silica_eV": -2.024, "slab_gap_eV": 3.597, "highest_filled_state_shares": {"Si": 0.02, "O": 0.96, "Hf": 0.0, "Dy": 0.02, "Sm": 0.0}, "lowest_empty_state_shares": {"Si": 0.0, "O": 0.46, "Hf": 0.5, "Dy": 0.01, "Sm": 0.04}, "threshold_shift_V": 0.651, "largest_force_left_eV_per_angstrom": 0.098, "dopants": {"Dy": {"effective_coordination_number": 5.14, "oxygen_bond_angstrom": 2.23, "share_of_its_oxygens_on_Si": 0.53, "share_of_its_oxygens_on_Hf": 0.42}, "Sm": {"effective_coordination_number": 5.75, "oxygen_bond_angstrom": 2.331, "share_of_its_oxygens_on_Si": 0.14, "share_of_its_oxygens_on_Hf": 0.82}}, "Si_O_Si_bridges": 43, "oxygens_on_one_Si": 10, "O_O_bonds": 0}, "structure_from_the_learned_potentials": {"cell_angstrom": [10.5, 10.5, 29.0], "elements": "Si Si Si O Si O Si O O O O Si Si Si Si O O Si O Si Si O O Si O Si O O Si O O Si O Si O Si Si O Si Si Si O O O O O O O O Si O O O O Si O O O O O O O O O O O O O O O O O O Hf Hf O O O O O O O O O Hf O O O O O O O O Hf O O O Hf O Hf O O Hf O Hf Hf Hf O O O Hf O O Hf Hf O O Hf O O Hf Hf O O O Hf Hf O O Hf Hf O Hf O O O O Hf Hf O O Hf O O O Dy O Dy O O O O O Sm O Sm Dy O Dy Sm Sm O O O", "tags": "10111100011101110101110110100110100001000111000001010100100100000101011121111211211122212221211122121122112222222211222211212111121121211212122111111111111111111111", "positions_angstrom": [[3.202, 6.971, 11.426], [4.583, 10.281, 6.192], [5.966, 8.047, 10.703], [0.671, 1.173, 11.312], [9.955, 9.07, 14.609], [8.224, 3.836, 10.165], [7.96, 3.932, 8.578], [3.571, 0.845, 5.434], [2.392, 4.998, 7.696], [4.908, 4.296, 11.457], [5.923, 6.8, 9.736], [8.875, 8.75, 11.853], [2.43, 1.911, 5.951], [2.255, 1.14, 11.188], [4.674, 2.835, 10.73], [2.9, 0.535, 9.818], [4.439, 0.126, 7.795], [4.24, 4.786, 12.905], [9.932, 1.533, 7.45], [8.672, 5.091, 11.109], [9.505, 1.234, 11.431], [3.138, 8.82, 14.424], [4.771, 2.489, 8.973], [2.2, 9.206, 13.175], [4.714, 7.657, 11.735], [3.667, 1.329, 8.597], [3.079, 6.609, 9.852], [2.744, 3.464, 5.523], [8.448, 7.494, 6.749], [9.146, 10.359, 15.094], [2.819, 0.108, 12.42], [3.612, 7.319, 6.479], [2.958, 5.67, 12.36], [7.721, 10.218, 6.011], [0.664, 5.128, 5.83], [2.115, 6.365, 8.528], [6.062, 6.389, 8.218], [5.654, 1.805, 11.43], [2.249, 4.91, 6.071], [8.604, 1.15, 8.304], [9.87, 1.815, 5.847], [3.083, 2.537, 11.239], [9.892, 8.357, 10.65], [8.639, 6.271, 9.984], [9.361, 3.34, 5.509], [0.924, 1.578, 5.382], [7.606, 2.42, 8.119], [9.434, 7.773, 8.027], [8.337, 8.736, 5.709], [9.819, 7.219, 9.476], [4.711, 6.505, 7.357], [7.659, 5.31, 12.358], [7.852, 10.403, 7.623], [9.125, 2.352, 12.501], [9.651, 4.77, 6.253], [9.295, 4.494, 7.825], [0.676, 6.408, 9.233], [6.132, 10.405, 5.665], [3.072, 6.178, 5.423], [10.086, 4.969, 11.871], [4.128, 8.732, 5.893], [7.008, 7.414, 7.443], [8.808, 6.131, 5.919], [6.715, 4.896, 8.207], [2.352, 7.602, 7.489], [9.186, 8.16, 13.375], [8.712, 0.802, 5.267], [2.173, 8.121, 11.967], [2.51, 1.845, 7.578], [9.021, 1.086, 9.863], [5.736, 9.534, 10.265], [3.933, 3.536, 13.899], [8.716, 1.417, 23.659], [3.178, 6.66, 19.517], [8.549, 10.151, 19.51], [7.604, 7.954, 15.623], [4.551, 1.444, 20.127], [8.686, 3.168, 21.705], [4.948, 5.92, 13.878], [2.025, 8.382, 19.711], [1.031, 8.403, 23.733], [4.539, 10.204, 18.227], [9.922, 8.37, 19.978], [10.299, 5.14, 15.759], [4.84, 4.906, 22.189], [8.719, 8.41, 23.669], [8.683, 10.157, 21.713], [2.474, 1.726, 16.177], [5.96, 3.159, 21.893], [3.47, 1.41, 23.671], [8.688, 6.668, 21.704], [10.33, 8.072, 15.875], [0.716, 6.662, 21.904], [3.254, 3.16, 19.663], [2.143, 1.502, 19.304], [2.123, 4.849, 19.294], [3.471, 8.401, 23.659], [7.43, 6.659, 23.285], [9.464, 4.915, 20.108], [10.096, 4.914, 22.19], [2.56, 4.598, 16.277], [5.269, 1.358, 16.0], [7.424, 3.163, 23.285], [3.436, 6.639, 21.711], [8.686, 6.754, 19.614], [3.126, 10.185, 19.611], [10.096, 8.409, 22.202], [3.43, 10.162, 21.714], [3.431, 3.15, 21.705], [3.469, 4.897, 23.665], [10.096, 1.411, 22.197], [1.029, 1.412, 23.728], [1.026, 4.912, 23.723], [7.427, 10.161, 23.293], [5.772, 8.532, 18.319], [9.917, 10.057, 18.012], [0.708, 3.161, 21.907], [2.18, 10.157, 23.303], [6.28, 8.407, 23.717], [0.709, 10.159, 21.919], [8.904, 3.013, 19.547], [5.808, 4.878, 18.157], [6.275, 4.91, 23.715], [9.99, 1.343, 20.042], [8.716, 4.918, 23.656], [0.958, 5.01, 17.363], [8.767, 6.52, 16.282], [7.43, 6.249, 18.008], [10.045, 6.592, 18.061], [2.179, 6.653, 23.296], [0.665, 8.411, 18.111], [4.557, 8.418, 20.034], [4.839, 1.411, 22.195], [6.165, 9.438, 13.696], [6.277, 1.416, 23.718], [7.112, 10.096, 17.838], [7.371, 8.358, 19.661], [4.847, 8.405, 22.192], [3.944, 3.104, 15.842], [5.955, 10.16, 21.909], [2.098, 6.898, 17.575], [2.18, 3.157, 23.294], [5.962, 6.656, 21.894], [4.678, 4.893, 20.02], [2.029, 9.869, 17.631], [5.17, 10.417, 12.117], [5.062, 8.497, 16.381], [3.628, 10.252, 16.096], [4.423, 3.163, 18.037], [7.554, 1.368, 19.748], [0.764, 9.592, 13.774], [7.383, 8.047, 11.596], [7.238, 3.501, 18.431], [5.939, 1.5, 18.343], [7.882, 5.431, 14.932], [7.059, 10.052, 15.497], [9.27, 4.224, 13.668], [5.213, 4.809, 16.299], [6.853, 6.994, 13.679], [3.888, 6.592, 15.897], [0.772, 1.287, 17.606], [4.682, 6.677, 18.146], [10.391, 3.298, 18.033], [8.869, 10.332, 12.021]]}, "structure_after_r2SCAN": {"cell_angstrom": [10.5, 10.5, 29.0], "elements": "Si Si Si O Si O Si O O O O Si Si Si Si O O Si O Si Si O O Si O Si O O Si O O Si O Si O Si Si O Si Si Si O O O O O O O O Si O O O O Si O O O O O O O O O O O O O O O O O O Hf Hf O O O O O O O O O Hf O O O O O O O O Hf O O O Hf O Hf O O Hf O Hf Hf Hf O O O Hf O O Hf Hf O O Hf O O Hf Hf O O O Hf Hf O O Hf Hf O Hf O O O O Hf Hf O O Hf O O O Dy O Dy O O O O O Sm O Sm Dy O Dy Sm Sm O O O", "tags": "10111100011101110101110110100110100001000111000001010100100100000101011121111211211122212221211122121122112222222211222211212111121121211212122111111111111111111111", "positions_angstrom": [[3.24, 6.891, 11.35], [4.583, 10.281, 6.192], [5.968, 8.03, 10.695], [0.692, 1.097, 11.314], [10.103, 8.891, 14.541], [8.229, 3.832, 10.161], [7.96, 3.932, 8.578], [3.571, 0.845, 5.434], [2.392, 4.998, 7.696], [4.919, 4.268, 11.314], [5.94, 6.788, 9.735], [8.871, 8.728, 11.822], [2.43, 1.911, 5.951], [2.274, 1.071, 11.163], [4.715, 2.781, 10.673], [2.9, 0.489, 9.783], [4.439, 0.126, 7.795], [4.256, 4.673, 12.766], [9.932, 1.533, 7.45], [8.684, 5.102, 11.07], [9.526, 1.18, 11.412], [3.201, 8.511, 14.187], [4.771, 2.489, 8.973], [2.26, 9.049, 13.007], [4.722, 7.602, 11.717], [3.667, 1.329, 8.597], [3.155, 6.514, 9.792], [2.744, 3.464, 5.523], [8.448, 7.494, 6.749], [9.526, 10.269, 15.177], [2.862, -0.003, 12.355], [3.612, 7.319, 6.479], [2.972, 5.609, 12.31], [7.721, 10.218, 6.011], [0.664, 5.128, 5.83], [2.115, 6.365, 8.528], [6.062, 6.389, 8.218], [5.731, 1.806, 11.405], [2.249, 4.91, 6.071], [8.604, 1.15, 8.304], [9.87, 1.815, 5.847], [3.135, 2.447, 11.225], [9.896, 8.379, 10.624], [8.653, 6.278, 9.956], [9.361, 3.34, 5.509], [0.924, 1.578, 5.382], [7.606, 2.42, 8.119], [9.434, 7.773, 8.027], [8.337, 8.736, 5.709], [9.834, 7.228, 9.464], [4.711, 6.505, 7.357], [7.663, 5.335, 12.3], [7.852, 10.403, 7.623], [9.14, 2.29, 12.483], [9.651, 4.77, 6.253], [9.295, 4.494, 7.825], [0.702, 6.43, 9.268], [6.132, 10.405, 5.665], [3.072, 6.178, 5.423], [10.09, 4.953, 11.831], [4.128, 8.732, 5.893], [7.008, 7.414, 7.443], [8.808, 6.131, 5.919], [6.715, 4.896, 8.207], [2.352, 7.602, 7.489], [9.205, 8.125, 13.327], [8.712, 0.802, 5.267], [2.157, 8.036, 11.756], [2.51, 1.845, 7.578], [9.028, 1.048, 9.86], [5.727, 9.514, 10.255], [3.912, 3.404, 13.716], [8.655, 1.018, 23.411], [3.136, 6.276, 19.297], [8.54, 9.781, 19.301], [7.767, 7.891, 15.485], [4.437, 1.038, 19.887], [8.625, 2.768, 21.457], [5.017, 5.741, 13.728], [2.011, 8.033, 19.487], [0.971, 8.004, 23.484], [4.538, 9.771, 17.966], [9.887, 7.966, 19.778], [10.251, 4.923, 15.554], [4.78, 4.506, 21.941], [8.659, 8.01, 23.42], [8.622, 9.757, 21.465], [2.552, 1.254, 15.722], [5.9, 2.759, 21.644], [3.41, 1.01, 23.423], [8.628, 6.268, 21.455], [10.463, 7.803, 15.709], [0.655, 6.262, 21.655], [3.129, 2.76, 19.406], [2.101, 1.116, 18.88], [2.034, 4.454, 19.095], [3.411, 8.001, 23.411], [7.369, 6.259, 23.037], [9.458, 4.536, 19.852], [10.035, 4.514, 21.942], [2.438, 4.1, 16.133], [5.326, 1.089, 15.78], [7.364, 2.763, 23.037], [3.376, 6.239, 21.463], [8.633, 6.392, 19.4], [3.089, 9.832, 19.318], [10.035, 8.009, 21.954], [3.37, 9.763, 21.466], [3.371, 2.75, 21.457], [3.409, 4.497, 23.417], [10.036, 1.011, 21.949], [0.968, 1.012, 23.479], [0.966, 4.512, 23.475], [7.367, 9.761, 23.045], [5.8, 8.096, 18.082], [9.919, 9.65, 17.841], [0.648, 2.761, 21.658], [2.12, 9.757, 23.054], [6.22, 8.007, 23.469], [0.649, 9.759, 21.671], [8.909, 2.634, 19.301], [5.737, 4.526, 17.917], [6.214, 4.51, 23.466], [9.968, 0.973, 19.839], [8.656, 4.518, 23.408], [0.87, 4.63, 17.182], [8.74, 6.329, 16.121], [7.309, 6.026, 17.787], [9.983, 6.254, 17.858], [2.119, 6.253, 23.048], [0.671, 8.044, 17.902], [4.544, 7.996, 19.786], [4.779, 1.011, 21.947], [6.161, 9.372, 13.628], [6.217, 1.016, 23.47], [7.12, 9.728, 17.651], [7.347, 8.012, 19.484], [4.787, 8.005, 21.944], [3.918, 2.755, 15.604], [5.894, 9.76, 21.66], [2.029, 6.469, 17.402], [2.119, 2.757, 23.046], [5.901, 6.256, 21.646], [4.615, 4.508, 19.78], [2.053, 9.442, 17.297], [5.189, 10.428, 12.077], [5.137, 8.048, 16.127], [3.77, 9.873, 15.84], [4.328, 2.83, 17.798], [7.567, 1.02, 19.536], [0.854, 9.422, 13.652], [7.388, 8.035, 11.576], [7.224, 3.213, 18.227], [5.899, 1.164, 18.148], [7.763, 5.303, 14.842], [7.265, 10.052, 15.335], [9.232, 4.154, 13.589], [5.169, 4.43, 16.067], [6.803, 6.956, 13.62], [3.779, 6.274, 15.641], [0.687, 0.854, 16.983], [4.605, 6.289, 17.906], [10.32, 2.886, 17.72], [8.855, 10.306, 12.04]]}, "notes_on_the_results": {"known_limit": "Where our DFT code holds a lanthanide's 4f shell in the core, it uses pslibrary's PAW files with an added f projector. That projector was set by agreement with VASP, so a repeat in VASP isn't wholly independent. "}, "run_times": ["melt and quench of 2 cells with the learned potential PET-MAD, 64 runs (164 atoms): 3,714 to 6,602 s each on 4 vCPUs (AMD EPYC).", "r²SCAN relaxation in our DFT code, 128 runs (164 atoms): 125 to 1,239 s each on 16 vCPUs (AMD EPYC, Intel Xeon).", "HSE06 single point in our DFT code, 4 runs (164 atoms): 522 to 854 s each on 16 vCPUs (AMD EPYC, Intel Xeon)."]}